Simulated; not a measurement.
{"formula": "Sc3Hf2Zr3", "space_group": "Immm", "property": "relaxed structure and formation energy", "method": {"name": "r²SCAN", "program": "dft", "known_error": "On alloys and other crystals with few anions or none in our tests, it missed measured formation enthalpies by 0.05 eV per atom and volumes by 1.5% on average. Its competing phases and elements may have used any of our builds. Put on one zero, their energies agreed within 0.13 meV per atom in nine of ten, but about one magnetic run in fifty ended in another state."}, "notes": ["A learned potential took the relaxation's first steps, and DFT finished it. No distortion of lower symmetry was looked for, except any that an order of spins or orbitals brings, so the crystal may be unstable against one.", "The values with spin–orbit coupling rest on a further run, with no atom moved. All the others leave it out.", "The hull is built from a list of measured and predicted phases of these elements, in the same method. Most of those were relaxed by a learned potential and then loosely by DFT, which in a few left the potential's cell as it was.", "In our tests the cohesive energies of 22 transition metals missed by 0.4 eV per atom on average, and a compound carries its elements' errors in proportion.", "The states at the Fermi level are averaged over about 0.1 eV.", "A label such as Sc1 counts that element's sites, in the structure's order.", "The formation energy is relative to hcp Sc (ferromagnetic in r²SCAN, unlike the real metal; the moments lower that metal by about 40 meV per Sc atom), hcp Hf and ω-Zr (lower in r²SCAN than its usual form).", "Our list of phases has no other structure of this formula, so none was compared."], "structure": {"cell": {"a": 4.513, "b": 4.551, "c": 18.173}, "sites": [["Sc", "2a", 0, 0, 0], ["Sc", "4j", 0.5, 0, 0.1266], ["Hf", "4i", 0, 0, 0.2495], ["Zr", "2c", 0.5, 0.5, 0], ["Zr", "4j", 0.5, 0, 0.3711]], "relaxed_in": "r²SCAN", "before_relaxation": {"source": "a calculated one from the Alexandria database", "space_group": "Immm", "cell": {"a": 4.499, "b": 4.523, "c": 18.173}, "sites": [["Sc", "2a", 0, 0, 0], ["Sc", "4j", 0.5, 0, 0.1262], ["Hf", "4i", 0, 0, 0.2494], ["Zr", "2c", 0.5, 0.5, 0], ["Zr", "4j", 0.5, 0, 0.3714]]}}, "values": {"formation_energy_eV_per_atom": 0.072, "energy_above_hull_meV_per_atom": 89, "cohesive_energy_eV_per_atom": 5.16, "band_gap_eV": 0.0, "states_at_fermi_level_per_eV_per_atom": 1.5, "unenhanced_sommerfeld_coefficient_mJ_per_K2_per_mol_of_atoms": 3.54, "density_g_per_cm3": 6.81, "volume_Å3_per_atom": 23.33, "magnetic_order": "none", "formation_energy_with_spin_orbit_eV_per_atom": 0.067, "band_gap_with_spin_orbit_eV": 0.0, "states_at_fermi_level_with_spin_orbit_per_eV_per_atom": 1.47, "dimensions_of_bonding": 3, "is_polar": false, "nearest_neighbours_Å": {"Hf–Zr": 3.16, "Sc–Hf": 3.18, "Sc–Zr": 3.2}, "neighbours": {"Sc1": "8 Zr (4 at 3.20 and 4 at 3.27 Å) and 4 Sc at 3.22 Å [cuboctahedron]", "Sc2": "4 Hf (2 at 3.18 and 2 at 3.20 Å), 6 Zr (4 at 3.21 and 2 at 3.24 Å) and 2 Sc at 3.22 Å [cuboctahedron]", "Hf": "4 Zr at 3.16 Å, 4 Sc (2 at 3.18 and 2 at 3.20 Å) and 4 Hf at 3.20 Å [cuboctahedron]", "Zr1": "8 Sc (4 at 3.20 and 4 at 3.24 Å) and 4 Zr at 3.25 Å [cuboctahedron]", "Zr2": "4 Hf at 3.16 Å, 6 Sc (4 at 3.21 and 2 at 3.27 Å) and 2 Zr at 3.25 Å [cuboctahedron]"}, "lowest_mixture_of_other_formulas": [{"formula": "HfZr2", "space_group": "P6/mmm", "share_of_atoms": 0.562, "formation_energy_eV_per_atom": -0.03, "structure_is_from": "OQMD"}, {"formula": "Sc", "share_of_atoms": 0.362}, {"formula": "ScHf5", "space_group": "P-62m", "share_of_atoms": 0.075, "formation_energy_eV_per_atom": -0.006, "structure_is_from": "the Materials Project"}], "energy_above_that_mixture_meV_per_atom": 89}, "notes_on_the_results": {"notes": ["No lower state came from starting with parallel or opposed spins."]}, "run_times": {"relaxation_and_ground_state": ["The learned potential PET-MAD, first guess at the structure, which DFT may not use (8 atoms): 12 s on 4 vCPUs (AMD EPYC).", "r²SCAN single point, 18 runs (8 atoms): from 11 s (160 k-points, light settings) to 34 s (160 k-points, spin-polarised, light settings) on 4 vCPUs, summing to 6.7 min.", "r²SCAN single point, 4 runs (16 atoms, spin-polarised, light settings): from 16 s (80 k-points) to 41 s (120 k-points) on 16 vCPUs (AMD EPYC), summing to 1.8 min.", "r²SCAN relaxation (8 atoms, 243 k-points, 5 steps): 10 s on 16 vCPUs (AMD EPYC).", "r²SCAN single point with band energies (8 atoms, 243 k-points, bands at 220 k-points): 11 s on 16 vCPUs (AMD EPYC).", "r²SCAN single point with density of states (8 atoms, 147 k-points, 1,176-point k-mesh for the density of states): 13 s on 16 vCPUs (AMD EPYC).", "r²SCAN+SOC single point with density of states (8 atoms, 147 k-points, 1,176-point k-mesh for the density of states): 34 s on 16 vCPUs (AMD EPYC).", "Together these used 74 vCPU-minutes."]}}